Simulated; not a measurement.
{"formula": "Mg3SeS2", "space_group": "Cc", "property": "phonon spectrum", "method": {"name": "harmonic phonons by finite displacements in r²SCAN", "program": "The DFT code for the forces and phonopy 4.13 for the interpolation, with our own scripts for the force constants and sums", "known_error": "In our tests of r²SCAN on insulators without moments, the highest optical frequency at Γ, without any longitudinal shift, was typically 1.3% from the measured one (91 crystals) and the entropy at 298 K 1.2% (62), with nine in ten within about 6 and 4%, but one soft polar mode was 30% too low."}, "notes": ["The force constants are from frozen waves at 6 distinct wavevectors, on a superlattice that is at least 14 Å across.", "The LO–TO splitting is from Born charges and ε∞ found by perturbation theory with r²SCAN.", "The optical frequencies at Γ are without the shift of the longitudinal modes.", "The sums over the modes are given whether or not the crystal survives to each temperature, and leave out anharmonicity and thermal expansion.", "An instability between the calculated wavevectors could be missed, as could a weak one to a uniform strain.", "The Debye temperature is that of a Debye spectrum with the same mean frequency, and can lie far from the usual one, which rests on the sound waves.", "The dispersion's lines are in the reciprocal axes of the conventional cell, and run from Γ up to the wave that doubles the primitive cell. A point with * is interpolated, which is least sure for the lowest branches, and can make a real mode imaginary. At ζ = 0 the longitudinal modes have their shift for that direction.", "Wavevectors q are in the reciprocal axes of the conventional cell. After ≡ comes the shortest equivalent one.", "The remaining notes are on the crystal's structure and ground state.", "The gap in r²SCAN is typically 20 to 30% too narrow, by our tests."], "structure": {"cell": {"a": 7.048, "b": 12.214, "c": 7.043, "beta": 109.4}, "sites": [["Mg", "4a", 0, 0.0828, 0], ["Mg", "4a", 0.0153, 0.2435, 0.5009], ["Mg", "4a", 0.0179, 0.4105, 0.013], ["Se", "4a", 0.3858, 0.0851, 0.1286], ["S", "4a", 0.3856, 0.2524, 0.6301], ["S", "4a", 0.3863, 0.4172, 0.1297]], "relaxed_in": "r²SCAN", "starting_structure": "a calculated one from the Alexandria database"}, "values": {"has_imaginary_modes": false, "highest_frequency_cm-1": 411, "optical_frequencies_at_gamma_cm-1": [71, 73, 92, 102, 116, 119, 142, 147, 158, 160, 217, 218, 228, 234, 249, 274, 286, 292, 296, 296, 298, 317, 317, 320, 323, 326, 327, 332, 332, 335, 335, 339, 342], "highest_longitudinal_frequency_at_gamma_cm-1": 411, "frequencies_at_zone_boundary_cm-1": {"q = (1, 0, 0) ≡ (0, 1, 0)": [52, 59, 71, 73, 93, 93, 101, 105, 119, 125, 144, 152, 153, 159, 215, 224, 245, 248, 277, 283, 296, 297, 302, 309, 313, 316, 325, 327, 330, 331, 332, 335, 338, 341, 373, 388], "q = (0, 0, 1/2)": [55, 55, 56, 56, 92, 92, 118, 118, 144, 144, 153, 153, 163, 163, 219, 219, 235, 235, 281, 281, 289, 289, 300, 300, 319, 319, 322, 322, 325, 325, 335, 335, 339, 339, 382, 382], "q = (1/2, 1/2, 0)": [59, 72, 80, 89, 92, 96, 106, 120, 125, 136, 147, 150, 155, 168, 204, 219, 228, 233, 275, 283, 288, 290, 300, 308, 319, 323, 328, 329, 330, 331, 335, 336, 339, 343, 369, 389], "q = (1/2, 1/2, 1/2)": [70, 71, 74, 81, 89, 92, 97, 109, 115, 122, 131, 137, 168, 180, 196, 208, 240, 244, 277, 281, 288, 292, 306, 309, 325, 325, 327, 328, 330, 332, 335, 337, 347, 351, 371, 380], "q = (1, 0, 1/2) ≡ (0, 1, 1/2)": [78, 78, 90, 90, 99, 99, 110, 110, 120, 120, 139, 139, 179, 179, 200, 200, 221, 221, 278, 278, 287, 287, 304, 304, 326, 326, 326, 326, 333, 333, 338, 338, 356, 356, 372, 372]}, "dispersion_cm-1": {"(ζ, 0, 0)": {"ζ = 0": [0, 0, 0, 71, 73, 92, 102, 116, 119, 142, 147, 158, 160, 217, 219, 228, 234, 249, 274, 286, 295, 296, 298, 300, 317, 317, 320, 323, 327, 330, 332, 335, 335, 335, 342, 410], "ζ = 1/2*": [51, 58, 86, 89, 94, 100, 105, 111, 117, 139, 152, 155, 162, 183, 191, 215, 229, 235, 275, 283, 288, 290, 301, 309, 315, 318, 326, 327, 329, 330, 334, 336, 341, 360, 365, 384], "ζ = 1": [52, 59, 71, 73, 93, 93, 101, 105, 119, 125, 144, 152, 153, 159, 215, 224, 245, 248, 277, 283, 296, 297, 302, 309, 313, 316, 325, 327, 330, 331, 332, 335, 338, 341, 373, 388]}, "(0, ζ, 0)": {"ζ = 0": [0, 0, 0, 71, 73, 92, 102, 116, 119, 143, 147, 158, 160, 218, 218, 228, 234, 250, 274, 286, 292, 296, 298, 303, 317, 319, 322, 323, 326, 327, 332, 332, 335, 339, 340, 410], "ζ = 1/2*": [29, 51, 74, 75, 84, 93, 100, 108, 112, 133, 138, 144, 151, 199, 220, 224, 241, 249, 276, 285, 295, 299, 301, 304, 316, 320, 325, 326, 326, 329, 331, 333, 335, 339, 353, 403], "ζ = 1": [52, 59, 71, 73, 93, 93, 101, 105, 119, 125, 144, 152, 153, 159, 215, 224, 245, 248, 277, 283, 296, 297, 302, 309, 313, 316, 325, 327, 330, 331, 332, 335, 338, 341, 373, 388]}, "(0, 0, ζ)": {"ζ = 0": [0, 0, 0, 71, 73, 92, 102, 116, 119, 142, 147, 158, 160, 217, 218, 228, 234, 249, 281, 286, 292, 296, 296, 298, 317, 317, 320, 323, 327, 329, 332, 335, 335, 339, 342, 408], "ζ = 1/4*": [31, 31, 68, 69, 75, 95, 104, 113, 121, 147, 149, 154, 156, 207, 217, 230, 231, 237, 281, 284, 291, 292, 296, 297, 318, 320, 322, 322, 327, 328, 333, 335, 339, 339, 355, 401], "ζ = 1/2": [55, 55, 56, 56, 92, 92, 118, 118, 144, 144, 153, 153, 163, 163, 219, 219, 235, 235, 281, 281, 289, 289, 300, 300, 319, 319, 322, 322, 325, 325, 335, 335, 339, 339, 382, 382]}}, "density_of_states": {"bin_width_cm-1": 25, "percent_of_modes": [0, 1, 5, 10, 9, 8, 3, 3, 6, 5, 0, 12, 11, 21, 4, 2, 0]}, "mean_frequency_cm-1": 230, "mean_frequency_by_element_cm-1": {"Mg": 256, "Se": 138, "S": 236}, "debye_temperature_of_the_mean_frequency_K": 440, "widest_gap_cm-1": 24, "branch_groups": [{"branches": 18, "range_cm-1": [0, 250], "kinetic_energy_percent": {"S": 36, "Mg": 35, "Se": 29}}, {"branches": 18, "range_cm-1": [274, 411], "kinetic_energy_percent": {"Mg": 65, "S": 31}}], "zero_point_energy_meV_per_atom": 42.7, "vibrational_free_energy_meV_per_atom": {"50 K": 42, "100 K": 40, "200 K": 25, "298 K": 2, "600 K": -112, "1000 K": -321}, "vibrational_entropy_J_per_K_mol_atoms": {"50 K": 2.5, "100 K": 8.0, "200 K": 19.0, "298 K": 27.4, "600 K": 43.7, "1000 K": 56.2}, "isochoric_heat_capacity_J_per_K_mol_atoms": {"50 K": 4.9, "100 K": 11.7, "200 K": 19.5, "298 K": 22.2, "600 K": 24.2, "1000 K": 24.7}, "isochoric_specific_heat_at_298_K_J_per_g_K": 0.616, "mean_on_site_force_constant_N_per_m": {"Mg": 107, "Se": 117, "S": 124}, "rms_displacement_along_one_axis_at_298_K_Å": {"Mg": 0.116, "Se": 0.11, "S": 0.108}, "rms_displacement_along_one_axis_at_0_K_Å": {"Mg": 0.06, "Se": 0.046, "S": 0.054}, "rms_displacement_by_axis_at_298_K_Å": {"Mg": {"a": 0.114, "b": 0.114, "c": 0.117}, "Se": {"a": 0.108, "b": 0.108, "c": 0.112}, "S": {"a": 0.106, "b": 0.106, "c": 0.109}}}, "ground_state": {"method": "r²SCAN", "program": "dft", "energy_above_hull_meV_per_atom": 27, "magnetic_order": "none"}, "notes_on_the_results": {"notes": ["The zone's boundary is listed only where a wave doubles the cell. The softest mode there has 59% of its kinetic energy on Se, 27% on Mg and 13% on S."]}, "run_times": {"this_property": ["r²SCAN single point, 163 runs: from 17 s (12 atoms, 40 k-points) to 44 s (24 atoms, 20 k-points) on 4 vCPUs (AMD EPYC), summing to 85 min.", "r²SCAN DFPT permittivity and Born charges with their ground state (12 atoms, 36 k-points, further k-points of its own for the field's response): 53 s on 4 vCPUs (AMD EPYC).", "phonopy, phonon spectrum and thermal properties from given force constants (12 atoms): 4 s on 4 vCPUs (AMD EPYC).", "phonopy, phonon density of states from given force constants (12 atoms): 2 s on 4 vCPUs (AMD EPYC).", "phonopy, phonon dispersion from given force constants (12 atoms): 2 s on 4 vCPUs (AMD EPYC).", "Together these used 5.7 vCPU-hours."]}}